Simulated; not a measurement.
{"formula": "TmCo2Ge2", "space_group": "I4/mmm", "property": "relaxed structure and formation energy", "method": {"name": "r²SCAN", "program": "our DFT code", "known_error": "On magnetic metals in our tests, it missed measured formation enthalpies by 0.08 eV per atom and volumes by 2% on average. Its competing phases and elements may have used one too. Put on one zero, their energies agreed within 0.13 meV per atom in nine of ten, but about one magnetic run in fifty ended in another state."}, "notes": ["A learned potential took the relaxation's first steps, and DFT finished it. No distortion of lower symmetry was looked for, except any that an order of spins or orbitals brings, so the crystal may be unstable against one.", "The hull is built from a list of measured and predicted phases of these elements, in the same method. Most of those were relaxed by a learned potential and then loosely by DFT, which in a few left the potential's cell as it was.", "The states at the Fermi level are averaged over about 0.1 eV.", "The formation energy is relative to hcp Tm (taken without spin, though weak 5d moments would lower it by about 25 meV per atom), ferromagnetic fcc Co (lower in r²SCAN than its usual form) and diamond Ge.", "Our list of phases has no other structure of this formula, so none was compared.", "Tm is calculated as trivalent, with its 4f electrons held in the core, so their moment and levels are left out. Its PAW file is pslibrary's, regenerated with an added f projector that was set by agreement with VASP.", "Holding 4f in the core leaves false steps in formation energy from one lanthanide to the next. The energy above the hull mostly cancels these steps. r²SCAN puts the magnetic metals Cr, Fe and Co too low in energy beside many of their compounds, so one that has been made can seem unstable, most of all where that element is among its competing phases. In our tests, the formation energies of CoSb, Co₂P, Zr₂Co, HfCo₂, FeGe, FeSi and Cr₃Si lay about 0.1 to 0.2 eV per atom above measured ones, but those of Pt's alloys with Cr or Fe (CrPt₃, FePt, FePt₃ and Fe₃Pt) lay about as far below. A frozen 4f shell overstates the lanthanides' contraction. In our r²SCAN tests against measured cells, insulators' volumes were typically 2% too large with Pr or Nd and 1 to 2% too small with Dy to Tm, against 0.5% too large with Y, La or Lu."], "caution": "Some of these results are doubtful; see the notes after them.", "structure": {"cell": {"a": 3.911, "c": 10.004}, "sites": [["Tm", "2a", 0, 0, 0], ["Co", "4d", 0, 0.5, 0.25], ["Ge", "4e", 0, 0, 0.374]], "relaxed_in": "r²SCAN", "before_relaxation": {"source": "a calculated one from the Materials Project", "space_group": "I4/mmm", "cell": {"a": 3.895, "c": 9.986}, "sites": [["Tm", "2a", 0, 0, 0], ["Co", "4d", 0, 0.5, 0.25], ["Ge", "4e", 0, 0, 0.3732]]}}, "values": {"formation_energy_eV_per_atom": -0.542, "energy_above_hull_meV_per_atom": 0, "band_gap_eV": 0.0, "states_at_fermi_level_per_eV_per_atom": 0.34, "unenhanced_sommerfeld_coefficient_mJ_per_K2_per_mol_of_atoms": 0.81, "density_g_per_cm3": 9.38, "volume_Å3_per_atom": 15.3, "magnetic_order_without_4f_moments": "antiferromagnetic", "kind_of_order_is_decided_in_this_method": true, "net_moment_without_4f_moments_μB_per_formula_unit": 0.0, "dimensions_of_bonding": 3, "is_polar": false, "nearest_neighbours_Å": {"Co–Ge": 2.32, "Tm–Ge": 3.04}, "neighbours": {"Tm": "8 Ge at 3.04 Å and 8 Co at 3.17 Å", "Co": "4 Ge at 2.32 Å, 4 Co at 2.77 Å and 4 Tm at 3.17 Å", "Ge": "4 Co at 2.32 Å, 1 Ge at 2.52 Å and 4 Tm at 3.04 Å"}, "shortest_distances_of_other_pairs_Å": {"Tm–Tm": 3.91}, "lowest_mixture_of_other_formulas": [{"formula": "Tm2Co3Ge5", "space_group": "C2/c", "share_of_atoms": 0.571, "formation_energy_eV_per_atom": -0.517, "structure_is_by_analogy": true}, {"formula": "Tm3Co4Ge4", "space_group": "Immm", "share_of_atoms": 0.314, "formation_energy_eV_per_atom": -0.609, "structure_is_by_analogy": true}, {"formula": "Co", "share_of_atoms": 0.114}], "energy_above_that_mixture_meV_per_atom": -55}, "measured": ["The measured magnetic order of its Tm atoms is antiferromagnetic, down to 1.8 K, by magnetisation and specific heat, on a single crystal (Kong et al., arXiv:1311.3321, 2013). The calculation holds the 4f electrons of Tm in the core, and so leaves out their moments.", "The measured Néel temperature of its Tm atoms is 2.2 K, by magnetisation and specific heat, on a single crystal (Kong et al., arXiv:1311.3321, 2013). The calculation holds the 4f electrons of Tm in the core, and so leaves out their moments.", "A real order can be non-collinear, or repeat over a longer distance than any of the few arrangements that are calculated."], "notes_on_the_results": {"notes": ["The relaxed crystal is itself among the listed phases, one from the Materials Project, and the Materials Project or the COD lists a sample in its space group.", "DFT often gives a metal weak moments, outside its 4f shells, that the real one lacks, so this one's may not be real."]}, "run_times": {"relaxation_and_ground_state": ["The learned potential PET-OMat, first guess at the structure, which DFT may not use (5 atoms): 10 s on 4 vCPUs (AMD EPYC).", "Our DFT code, r²SCAN single point, 12 runs: from 8 s (5 atoms, 400 k-points, light settings) to 34 s (5 atoms, 400 k-points, spin-polarised, light settings) on 4 vCPUs, summing to 3.9 min.", "Our DFT code, r²SCAN single point, 3 runs (10 atoms, spin-polarised): from 14 s to 24 s (both of those: 288 k-points, light settings) on 16 vCPUs (AMD EPYC), summing to 53 s.", "Our DFT code, r²SCAN relaxation, 2 runs (5 atoms, 512 k-points): 13 s (6 steps) and 26 s (5 steps) on 4 vCPUs.", "Our DFT code, r²SCAN relaxation (10 atoms, 256 k-points, spin-polarised, 6 steps): 17 s on 16 vCPUs (AMD EPYC).", "Our DFT code, r²SCAN single point with band energies (10 atoms, 600 k-points, bands at 156 k-points, spin-polarised): 22 s on 16 vCPUs (AMD EPYC).", "Together these used 43 vCPU-minutes."]}}